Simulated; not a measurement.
{"kind": "a ferroelectric domain wall's energy and its barrier to moving", "material": "GaP", "phase": "wurtzite (P6₃mc), whose non-polar parent has flat hexagonal layers. That phase is assumed, and needn't be the stable one, nor switch in practice", "condition": "a bulk crystal strained across its polar axis, by −3% in both directions, with c relaxed, as in a film", "wall": "180° wall on (10-10), the zigzag inversion boundary IDB*", "method": "Plane-wave PAW DFT at 0 K, with no applied field and no zero-point energy, in our DFT code, whose builds are named with the runs below. The main method is r²SCAN+rVV10, on whose forces the structures were relaxed. The periodic cell has 36 sites and two walls, and is 29 Å long. Its first two vectors are the single domain's, and its third was free, under that domain's own stress, so that the energies are enthalpies. The two domains were joined at a plane and relaxed, from 3 starts. The learned potential PET-MAD then relaxed 15 shaken or shifted copies of one wall, and found no other low form that passed our tests. The step is a climbing elastic band of 7 images, on which one wall moves by 3.22 Å to its next like place, everywhere at once. PET-MAD relaxed 4 starting paths, and DFT 1 of them, with steps that the potential proposed. All that was done again in r²SCAN and PBEsol, each from its own relaxed crystal. The values in LDA and HSE06 are single points on the main method's structures, stretched to each one's own lattice, which tend to agree better than separate relaxations would. VASP 6.6.1 repeated the main method's points, with its own PAW potentials at 600 eV, and a roughly converged run put another spin state of one structure 2.0 eV higher. Our DFT code's energies are on a 3×5×1 k-mesh through Γ, where the relaxations had it shifted, at a cutoff of 360 eV (300 in HSE06). Its search for lower electronic states was on for each of those points, which were closed shells, without spin. A real wall moves far more easily, by small nuclei and with the help of heat.", "numerical_checks": "In a few early wurtzites and PbTiO₃, VASP's wall energies and barriers on the same structures lay within 3% of these. In 19 walls a search three times as wide changed no energy by over 0.1%, and lowered no barrier by over 3.4 mJ/m² (7%). In short cells of 17 wurtzites and PbTiO₃ the RPA's wall energies lay 3 to 14% over r²SCAN's, and its barriers within 9%. In AgI, CuI and CuBr its energies were 25 to 290% higher, and its barriers up to 41%. In nine fluorites its energies lay within 3%, but for the Pbca wall's, which were about 10 mJ/m² (35 to 71%) lower, and its barriers were up to 54% higher. In longer cells GaN's values moved by under 1%, and the energy and barrier of PbTiO₃'s 90° wall by 1.5 and 11%.", "series": ["The 180° wall on (10-10), the zigzag inversion boundary IDB*, in bulk GaP that is strained across its polar axis, changing the biaxial strain"], "lab_check": "No measured barrier or binding energy was found, nor any directly measured wall energy, so those are unchecked. The main method met five of six marks on walls' structure and gap, which were set beforehand. At GaN's (10-10) wall one domain's Ga layers lie 7.5 pm along c from the other's N layers, against a measured 8 ± 1 (7% less), and the wall expands by 4.7 pm, against 0 ± 4, which is the miss (1.7% of the planes' spacing; Labat et al., doi:10.1021/acsnano.5b03857). That plane is lower than (11-20), as is seen. The gap there is unchanged within 0.4%, where luminescence suggests a fall of 0.55% (arXiv:1607.04036). That met its mark only barely, so small changes of a gap shouldn't be trusted. In GaN with 31% Sc, the steps between facing columns are 2% larger for the metals, and 15% smaller for N, than those imaged in a film that its authors modelled at that share (arXiv:2312.08645).", "doubts": ["Some of these results are doubtful; see the notes after them."], "wall_energy_mJ_per_m2": {"r²SCAN+rVV10": 317.8, "r²SCAN": 297.1, "PBEsol": 282.2, "LDA": 305.8, "HSE06": 283.9, "r²SCAN+rVV10 in VASP": 316.9}, "barrier_to_one_step_mJ_per_m2": {"r²SCAN+rVV10": 616.5, "r²SCAN": 612.1, "PBEsol": 591.9, "LDA": 619.3, "HSE06": 612.4, "r²SCAN+rVV10 in VASP": 617.0}, "agreement": "The methods agree on the sign of the wall's energy, and span 11% of the largest value. The methods agree on the sign of the barrier, and span 4% of the largest value.", "frame": "The wall lies in the xy plane, with the domain A above it and B below, and a step moves it upwards, so that B grows. From the non-polar parent, A's cations are shifted against its anions towards +x, and B's towards −x, and at a 90° wall both towards +z as well. A row is a line of atoms along x.", "in_r²SCAN+rVV10": {"single_domain": {"lattice_Å": {"a": 3.716, "c": 6.395}, "tensile_stress_GPa": {"a": -7.2, "c": 0.0}, "change_of_polarisation_as_the_wall_passes_by_Berry_phases_µC_per_cm2": 201.4}, "expansion_across_the_wall_pm": 6, "offset_of_A's_cation_lattice_from_B's_along_x_and_y_pm": [100, 0], "rows_across_the_wall": {"columns": "element, height above the wall (Å), shift along x (Å) from the middle of its three anions in the basal plane and the two along c", "rows": ["Ga -5.4 -0.847", "Ga -4.3 -0.855", "Ga -2.1 -0.860", "Ga -1.1 -0.720", "Ga 1.1 0.720", "Ga 2.1 0.860", "Ga 4.3 0.855", "Ga 5.4 0.846", "Ga 7.5 0.848"]}, "bonds_and_charges": {"about": "An ion's neighbours are the counter-ions within 1.27 times the mean of its three shortest bonds.", "in_a_domain": {"Ga": {"ions_by_number_of_neighbours": {"4": 2}, "shortest_mean_longest_bond_Å": [2.307, 2.318, 2.35], "least_and_most_Bader_charge": [0.93, 0.93]}, "P": {"least_and_most_Bader_charge": [-0.93, -0.93]}}, "within_2.9_Å_of_the_wall": {"Ga": {"ions_by_number_of_neighbours": {"4": 4}, "shortest_mean_longest_bond_Å": [2.287, 2.307, 2.353], "least_and_most_Bader_charge": [0.93, 0.94]}, "P": {"least_and_most_Bader_charge": [-0.94, -0.93]}}, "the_same_at_the_top_of_the_step": {"Ga": {"ions_by_number_of_neighbours": {"3": 1, "4": 2}, "shortest_mean_longest_bond_Å": [2.253, 2.289, 2.376], "least_and_most_Bader_charge": [0.92, 0.95]}, "P": {"least_and_most_Bader_charge": [-1.03, -0.91]}}}, "step": {"wall's_area_in_the_cell_Å2": 23.8, "images'_energies_meV": [0, 27, 433, 906, 626, 905, 439, 29, 0], "share_of_the_step's_dipole_by_formal_charges": [0.0, 0.01, 0.11, 0.29, 0.49, 0.71, 0.89, 0.99, 1.0], "furthest_move": "Ga, by 1.00 Å", "order": "The cell's 2 moving rows go one after another.", "field_that_would_tilt_every_image_below_the_start_to_first_order_MV_per_cm": 41.0}}, "in_r²SCAN": {"lattice_Å": {"a": 3.727, "c": 6.409}, "tensile_stress_GPa": {"a": -7.1, "c": 0.0}, "change_of_polarisation_as_the_wall_passes_by_Berry_phases_µC_per_cm2": 199.8}, "in_PBEsol": {"lattice_Å": {"a": 3.718, "c": 6.396}, "tensile_stress_GPa": {"a": -6.7, "c": 0.0}, "change_of_polarisation_as_the_wall_passes_by_Berry_phases_µC_per_cm2": 201.2}, "band_edges": {"about": "On the k-mesh, with the potentials lined up in the middles of the domains.", "r²SCAN+rVV10": {"gap_of_a_single_domain_eV": 1.499, "gap_of_the_cell_with_walls_eV": 1.553, "shifts_of_its_valence_and_conduction_edges_eV": [-0.03, 0.02]}, "HSE06": {"gap_of_a_single_domain_eV": 1.986, "gap_of_the_cell_with_walls_eV": 2.056, "shifts_of_its_valence_and_conduction_edges_eV": [-0.04, 0.03]}}, "structure_in_r²SCAN+rVV10": {"about": "The atoms within 5.5 Å of the plane where the domains were joined, in Å.", "cell": [[6.395, 0.0, 0.0], [0.0, 3.716, 0.0], [0.0, 1.859, 29.088]], "atoms": ["Ga -0.593 1.858 -5.379", "P 3.452 1.858 -5.396", "Ga 2.600 0.000 -4.326", "P 0.252 0.000 -4.303", "Ga -0.602 0.000 -2.155", "P 3.470 0.000 -2.186", "Ga 2.599 1.858 -1.175", "P 0.246 1.858 -1.126", "Ga 0.411 1.858 1.188", "P 2.764 1.858 1.139", "Ga 3.612 3.716 2.169", "P -0.460 3.716 2.199", "Ga 0.411 3.716 4.338", "P 2.758 3.716 4.317", "Ga 3.604 1.858 5.393", "P -0.441 1.858 5.407"]}, "notes_on_the_results": {"doubts": ["In PBEsol: On the shifted k-mesh the wall's energy differs by +9 mJ/m² (3%)."]}, "run_times": ["r²SCAN+rVV10 relaxation of the unit cell in our DFT code, with starts or steps proposed by the learned potential PET-MAD, and its Berry phases, 2 runs (4 atoms): 29 to 64 s each on 8 vCPUs (AMD EPYC, Intel Xeon).", "r²SCAN+rVV10 relaxations and elastic bands of a clean wall in our DFT code, with starts or steps proposed by the learned potential PET-MAD (36 atoms): 312 s on 16 vCPUs (AMD EPYC).", "r²SCAN+rVV10 single points in our DFT code, with a search for lower electronic states (36 atoms): 72 s on 16 vCPUs (Intel Xeon).", "LDA relaxation of the unit cell in our DFT code, with starts or steps proposed by the learned potential PET-MAD, and its Berry phases, 2 runs (4 atoms): 23 to 89 s each on 8 vCPUs (AMD EPYC, Intel Xeon).", "LDA single points in our DFT code, with a search for lower electronic states (36 atoms): 11 s on 16 vCPUs (AMD EPYC).", "HSE06 relaxation of the unit cell in our DFT code, with starts or steps proposed by the learned potential PET-MAD, 2 runs (4 atoms): 19 to 53 s each on 8 vCPUs (AMD EPYC, Intel Xeon).", "HSE06 single points in our DFT code, with a search for lower electronic states (36 atoms): 258 s on 16 vCPUs (AMD EPYC).", "r²SCAN relaxation of the unit cell in our DFT code, with starts or steps proposed by the learned potential PET-MAD, and its Berry phases, 2 runs (4 atoms): 24 to 69 s each on 8 vCPUs (AMD EPYC, Intel Xeon).", "r²SCAN relaxations and elastic bands of a clean wall in our DFT code, with starts or steps proposed by the learned potential PET-MAD (36 atoms): 286 s on 16 vCPUs (AMD EPYC).", "r²SCAN single points in our DFT code, with a search for lower electronic states (36 atoms): 46 s on 16 vCPUs (Intel Xeon).", "PBEsol relaxation of the unit cell in our DFT code, with starts or steps proposed by the learned potential PET-MAD, and its Berry phases, 2 runs (4 atoms): 20 to 27 s each on 8 vCPUs (AMD EPYC).", "PBEsol relaxations and elastic bands of a clean wall in our DFT code, with starts or steps proposed by the learned potential PET-MAD (36 atoms): 253 s on 16 vCPUs (AMD EPYC).", "PBEsol single points in our DFT code, with a search for lower electronic states (36 atoms): 12 s on 16 vCPUs (AMD EPYC)."]}